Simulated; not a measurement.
{"material": "Os(0001) on WC-ended W₂C(110) (ζ-Fe₂N structure)", "family": "metal films on conducting carbides and nitrides", "design": {"metal": "Os(0001)", "substrate": "W2C(110):WC"}, "interface": "Os(0001) on WC-ended W₂C(110) (ζ-Fe₂N structure)", "metal_structure": "hcp", "model": "A clean film on a clean face, at 0 K. It is strained to a common cell with at least six of its atoms to a layer, and never to a smaller one or a multiple of that, even where the two lattices match, so it usually meets the face at many different sites. The work of adhesion is the work to part them, or twice the metal's surface energy if that is less. The contact angle follows from it by the Young–Dupré equation.", "method": "r²SCAN+rVV10 with PAW at 450 eV, in the DFT code. The learned potential PET-MAD searched for the face's reconstruction and the film's placing, and DFT relaxed the lowest that it found, with the ceramic's lower half held and the film's outer layers rigid. There is no dipole correction. Each material's crystal and surface energy, and an insulator's band edges, were calculated once beforehand, and aren't among this design's timed runs.", "check_against_measurements": {"summary": "The work of adhesion was compared with published wetting, mostly read at second hand (Samsonov 1980, Xiao 1996, Nicholas 1998, Frage 2002, and others). Nearly all is of liquid drops, whose works were divided by 0.78, the median ratio of the liquids' measured tensions to the calculated surface energies. Only six pairs on these crystals were scored, too few for a verdict. Changes between Ag, Cu, Co and Ni on TiN were 0.89 J/m² off, against 1.68 for predicting none. The one change of substrate was 2.7 J/m² off, against a single doubtful angle for Co on ZrN, so the least change is supported only for a change of metal. On TiN and TiC, Ag, Cu, Co and Sn came out 0.5 to 1.2 J/m² too high. Pairs that reacted in the laboratory or were disputed were left out, though some are allowed here, such as Co on TiC. The angle was not scored, and the height is unchecked. Those six are all on the rock salt structure. Two that were found later, Cu on Mo₂C and Ag on Ti₂SnC, were missed by 0.1 and 0.2 J/m². The second was calculated to wet fully, so its value is just twice silver's surface energy. The other structures are unchecked, as are films of Sb, Bi and compounds.", "properties": {"work of adhesion": {"bar": "missed, with an error in a change of 1.30 J/m² where at most 0.45 was allowed, on 4 independent changes where 8 were needed", "least_change_taken_as_resolved": "1.5 J/m²"}}}, "warnings": ["This face's ending names its highest atoms, or an ionic crystal's highest cation, which needn't make up its whole outer plane."], "caution": "Some of these results are doubtful; see the notes after them.", "work_of_adhesion_J_per_m2": 5.0, "work_to_part_J_per_m2": 5.0, "work_to_part_before_sides_relax_J_per_m2": 6.34, "work_to_part_by_PET_MAD_J_per_m2": 4.11, "given_back_as_sides_relax_J_per_m2": {"film": 0.61, "ceramic": 0.72}, "contact_angle_degrees": 68, "metal_surface_energy_J_per_m2": 3.64, "ceramic_surface_energy_mean_of_both_faces_J_per_m2": 3.34, "first_layer_above_highest_ceramic_atom_angstrom": 1.31, "first_layer_to_nearest_ceramic_atom": {"Os–W": {"least_angstrom": 2.49, "mean_angstrom": 2.67, "film_atoms": 19, "film_atoms_near_the_least": 17, "near_means_within_angstrom": 0.35}, "Os–C": {"least_angstrom": 2.0, "mean_angstrom": 2.46, "film_atoms": 19, "film_atoms_near_the_least": 13, "near_means_within_angstrom": 0.35}}, "in_the_top_angstrom_of_a_cell_of_the_bare_face": "2 C and 2 W", "area_angstrom2": 119.7, "film_principal_strains": [0.0408, -0.0626], "angle_as_laid_between_film_shortest_in_plane_bond_and_face_shortest_repeat_degrees": 8.4, "k_mesh": [3, 2, 1], "crystals": ["W₂C is indexed in Pbcn, with a = 4.710 Å, b = 6.064 Å, c = 5.195 Å, as DFT relaxed it. It started from the Materials Project's entry mp-2034, which PET-MAD relaxed first."], "structure_relaxed_by_PET_MAD": {"cell_angstrom": [[-7.679, 5.195, 0.0], [-7.679, -10.39, 0.0], [0.0, 0.0, 29.54]], "elements": ["W", "W", "W", "W", "W", "W", "C", "C", "C", "C", "C", "C", "C", "C", "C", "C", "C", "C", "W", "W", "W", "W", "W", "W", "W", "W", "W", "W", "W", "W", "W", "W", "W", "W", "W", "W", "W", "W", "W", "W", "W", "W", "C", "C", "C", "C", "C", "C", "C", "C", "C", "C", "C", "C", "W", "W", "W", "W", "W", "W", "W", "W", "W", "W", "W", "W", "W", "W", "W", "W", "W", "W", "W", "W", "W", "W", "W", "W", "C", "C", "C", "C", "C", "C", "C", "C", "C", "C", "C", "C", "W", "W", "W", "W", "W", "W", "W", "W", "W", "W", "W", "W", "W", "W", "W", "W", "W", "W", "Os", "Os", "Os", "Os", "Os", "Os", "Os", "Os", "Os", "Os", "Os", "Os", "Os", "Os", "Os", "Os", "Os", "Os", "Os", "Os", "Os", "Os", "Os", "Os", "Os", "Os", "Os", "Os", "Os", "Os", "Os", "Os", "Os", "Os", "Os", "Os", "Os", "Os", "Os", "Os", "Os", "Os", "Os", "Os", "Os", "Os", "Os", "Os", "Os", "Os", "Os", "Os", "Os", "Os", "Os", "Os", "Os", "Os", "Os", "Os", "Os", "Os", "Os", "Os", "Os", "Os", "Os", "Os", "Os", "Os", "Os", "Os", "Os", "Os", "Os", "Os"], "positions_angstrom": [[-12.321, -3.177, 5.8], [-4.642, 2.018, 5.8], [-4.642, -3.177, 5.8], [-8.481, -4.616, 5.801], [-8.481, -9.812, 5.801], [-8.481, 0.579, 5.801], [-14.22, -3.981, 5.5], [-6.541, 1.214, 5.5], [-6.541, -3.981, 5.5], [-10.38, -3.813, 5.501], [-2.702, 1.382, 5.501], [-10.38, 1.382, 5.501], [-11.707, -1.305, 6.342], [-11.707, -6.5, 6.342], [-4.028, -1.305, 6.342], [-7.867, -1.293, 6.342], [-7.867, -6.488, 6.342], [-7.867, 3.902, 6.342], [-5.946, -5.66, 6.638], [-13.625, -5.66, 6.638], [-5.946, -0.465, 6.638], [-9.785, -2.133, 6.638], [-9.785, -7.328, 6.638], [-2.106, -2.133, 6.638], [-10.972, -4.827, 7.41], [-3.294, 0.368, 7.41], [-10.972, 0.368, 7.41], [-7.132, -8.162, 7.411], [-7.132, 2.228, 7.411], [-7.132, -2.967, 7.411], [-12.086, -2.178, 8.35], [-12.086, -7.373, 8.35], [-4.407, -2.178, 8.35], [-8.247, -0.42, 8.35], [-8.247, -5.616, 8.35], [-0.568, -0.42, 8.35], [-13.316, -4.79, 9.237], [-5.637, 0.405, 9.237], [-5.637, -4.79, 9.237], [-9.476, -3.002, 9.237], [-9.476, -8.198, 9.237], [-9.476, 2.193, 9.237], [-11.383, -3.923, 9.292], [-3.704, 1.272, 9.292], [-3.704, -3.923, 9.292], [-7.544, -9.065, 9.292], [-7.544, 1.325, 9.292], [-7.544, -3.87, 9.292], [-8.715, -1.299, 10.202], [-8.715, -6.494, 10.202], [-1.036, -1.299, 10.202], [-4.876, -6.494, 10.202], [-12.554, -6.494, 10.202], [-4.876, -1.299, 10.202], [-10.644, -0.422, 10.249], [-10.644, -5.617, 10.249], [-2.965, -0.422, 10.249], [-6.804, -7.371, 10.249], [-6.804, 3.019, 10.249], [-6.804, -2.176, 10.249], [-7.991, -4.767, 11.16], [-7.983, -9.959, 11.159], [-7.984, 0.438, 11.164], [-11.826, -3.033, 11.153], [-4.171, 2.153, 11.126], [-4.131, -3.019, 11.157], [-9.161, -2.12, 12.12], [-9.184, -7.312, 12.139], [-9.193, 3.07, 12.09], [-5.347, -5.691, 12.15], [-13.03, -5.676, 12.103], [-5.35, -0.47, 12.11], [-10.339, -4.729, 12.962], [-2.702, 0.472, 12.975], [-10.335, 0.478, 12.916], [-6.506, -8.287, 12.968], [-6.544, 2.171, 12.972], [-6.505, -3.073, 12.935], [-8.427, -3.878, 13.03], [-8.458, -9.069, 13.003], [-8.435, 1.328, 13.05], [-12.264, -3.922, 13.017], [-4.649, 1.266, 13.002], [-4.59, -3.923, 13.011], [-11.634, -1.372, 15.801], [-11.826, -6.516, 15.534], [-4.327, -1.24, 15.787], [-7.978, -1.276, 15.788], [-7.925, -6.703, 16.08], [-8.032, 4.243, 15.965], [-7.596, -0.46, 13.837], [-7.626, -5.661, 13.84], [-7.746, 4.722, 13.852], [-11.428, -2.125, 13.804], [-11.518, -7.344, 13.727], [-3.84, -2.127, 13.862], [-12.667, -4.647, 14.939], [-5.101, 0.564, 14.96], [-4.806, -4.676, 14.98], [-8.86, -3.099, 14.946], [-8.712, -8.317, 14.958], [-8.952, 2.254, 14.881], [-5.932, -7.199, 15.356], [-6.115, 3.274, 15.41], [-6.138, -2.228, 15.406], [-9.843, -0.419, 15.37], [-9.9, -5.847, 15.375], [-2.431, -0.398, 15.431], [-12.99, 1.742, 17.585], [-10.593, 1.001, 17.458], [-8.118, 0.146, 17.403], [-13.327, 4.508, 17.507], [-14.894, 0.368, 16.384], [-12.681, -0.862, 17.57], [-10.296, -1.9, 17.491], [-15.47, 2.655, 17.527], [-17.062, -2.137, 17.552], [-14.652, -3.011, 17.469], [-12.172, -3.729, 17.477], [-17.351, 0.727, 17.534], [-19.024, -3.971, 17.508], [-16.581, -4.763, 17.522], [-14.21, -5.595, 17.529], [-11.761, -6.432, 17.534], [-18.665, -6.783, 17.621], [-16.197, -7.546, 17.471], [-13.79, -8.523, 17.508], [-14.495, 1.358, 19.706], [-12.043, 0.556, 19.734], [-9.628, -0.269, 19.601], [-14.876, 4.143, 19.669], [-16.473, -0.544, 19.68], [-14.127, -1.378, 19.683], [-11.674, -2.18, 19.702], [-9.234, -2.995, 19.729], [-18.53, -2.47, 19.696], [-16.093, -3.285, 19.743], [-13.651, -4.1, 19.671], [-11.228, -4.907, 19.672], [-20.518, -4.379, 19.726], [-18.105, -5.198, 19.675], [-15.684, -6.014, 19.714], [-13.277, -6.857, 19.666], [-12.469, 3.274, 19.728], [-10.01, 2.435, 19.711], [-15.28, -8.758, 19.684], [-12.989, 1.76, 21.884], [-10.564, 0.94, 21.884], [-8.139, 0.12, 21.884], [-13.393, 4.495, 21.884], [-15.01, -0.154, 21.884], [-12.585, -0.974, 21.884], [-10.16, -1.794, 21.884], [-15.414, 2.581, 21.884], [-17.031, -2.068, 21.884], [-14.606, -2.888, 21.884], [-12.181, -3.708, 21.884], [-17.435, 0.667, 21.884], [-19.051, -3.982, 21.884], [-16.626, -4.802, 21.884], [-14.202, -5.622, 21.884], [-11.777, -6.443, 21.884], [-18.647, -6.716, 21.884], [-16.222, -7.536, 21.884], [-13.797, -8.357, 21.884], [-14.471, 1.396, 24.04], [-12.046, 0.575, 24.04], [-9.621, -0.245, 24.04], [-14.875, 4.13, 24.04], [-16.492, -0.518, 24.04], [-14.067, -1.339, 24.04], [-11.642, -2.159, 24.04], [-9.217, -2.979, 24.04], [-18.512, -2.432, 24.04], [-16.088, -3.253, 24.04], [-13.663, -4.073, 24.04], [-11.238, -4.893, 24.04], [-20.533, -4.346, 24.04], [-18.108, -5.167, 24.04], [-15.683, -5.987, 24.04], [-13.259, -6.807, 24.04], [-12.45, 3.31, 24.04], [-10.025, 2.489, 24.04], [-15.279, -8.721, 24.04]]}, "structure_relaxed_by_DFT": {"cell_angstrom": [[-7.679, 5.195, 0.0], [-7.679, -10.39, 0.0], [0.0, 0.0, 29.54]], "elements": ["W", "W", "W", "W", "W", "W", "C", "C", "C", "C", "C", "C", "C", "C", "C", "C", "C", "C", "W", "W", "W", "W", "W", "W", "W", "W", "W", "W", "W", "W", "W", "W", "W", "W", "W", "W", "W", "W", "W", "W", "W", "W", "C", "C", "C", "C", "C", "C", "C", "C", "C", "C", "C", "C", "W", "W", "W", "W", "W", "W", "W", "W", "W", "W", "W", "W", "W", "W", "W", "W", "W", "W", "W", "W", "W", "W", "W", "W", "C", "C", "C", "C", "C", "C", "C", "C", "C", "C", "C", "C", "W", "W", "W", "W", "W", "W", "W", "W", "W", "W", "W", "W", "W", "W", "W", "W", "W", "W", "Os", "Os", "Os", "Os", "Os", "Os", "Os", "Os", "Os", "Os", "Os", "Os", "Os", "Os", "Os", "Os", "Os", "Os", "Os", "Os", "Os", "Os", "Os", "Os", "Os", "Os", "Os", "Os", "Os", "Os", "Os", "Os", "Os", "Os", "Os", "Os", "Os", "Os", "Os", "Os", "Os", "Os", "Os", "Os", "Os", "Os", "Os", "Os", "Os", "Os", "Os", "Os", "Os", "Os", "Os", "Os", "Os", "Os", "Os", "Os", "Os", "Os", "Os", "Os", "Os", "Os", "Os", "Os", "Os", "Os", "Os", "Os", "Os", "Os", "Os", "Os"], "positions_angstrom": [[-12.321, -3.177, 5.8], [-4.642, 2.018, 5.8], [-4.642, -3.177, 5.8], [-8.481, -4.616, 5.801], [-8.481, -9.812, 5.801], [-8.481, 0.579, 5.801], [-14.22, -3.981, 5.5], [-6.541, 1.214, 5.5], [-6.541, -3.981, 5.5], [-10.38, -3.813, 5.501], [-2.702, 1.382, 5.501], [-10.38, 1.382, 5.501], [-11.707, -1.305, 6.342], [-11.707, -6.5, 6.342], [-4.028, -1.305, 6.342], [-7.867, -1.293, 6.342], [-7.867, -6.488, 6.342], [-7.867, 3.902, 6.342], [-5.946, -5.66, 6.638], [-13.625, -5.66, 6.638], [-5.946, -0.465, 6.638], [-9.785, -2.133, 6.638], [-9.785, -7.328, 6.638], [-2.106, -2.133, 6.638], [-10.972, -4.827, 7.41], [-3.294, 0.368, 7.41], [-10.972, 0.368, 7.41], [-7.132, -8.162, 7.411], [-7.132, 2.228, 7.411], [-7.132, -2.967, 7.411], [-12.086, -2.178, 8.35], [-12.086, -7.373, 8.35], [-4.407, -2.178, 8.35], [-8.247, -0.42, 8.35], [-8.247, -5.616, 8.35], [-0.568, -0.42, 8.35], [-13.316, -4.79, 9.237], [-5.637, 0.405, 9.237], [-5.637, -4.79, 9.237], [-9.476, -3.002, 9.237], [-9.476, -8.198, 9.237], [-9.476, 2.193, 9.237], [-11.383, -3.923, 9.292], [-3.704, 1.272, 9.292], [-3.704, -3.923, 9.292], [-7.544, -9.065, 9.292], [-7.544, 1.325, 9.292], [-7.544, -3.87, 9.292], [-8.715, -1.299, 10.202], [-8.715, -6.494, 10.202], [-1.036, -1.299, 10.202], [-4.876, -6.494, 10.202], [-12.554, -6.494, 10.202], [-4.876, -1.299, 10.202], [-10.644, -0.422, 10.249], [-10.644, -5.617, 10.249], [-2.965, -0.422, 10.249], [-6.804, -7.371, 10.249], [-6.804, 3.019, 10.249], [-6.804, -2.176, 10.249], [-7.992, -4.763, 11.145], [-7.987, -9.952, 11.138], [-7.986, 0.44, 11.148], [-11.827, -3.032, 11.138], [-4.176, 2.145, 11.113], [-4.142, -3.03, 11.139], [-9.181, -2.113, 12.115], [-9.212, -7.29, 12.146], [-9.229, 3.092, 12.102], [-5.391, -5.685, 12.133], [-13.072, -5.673, 12.099], [-5.381, -0.475, 12.094], [-10.366, -4.736, 12.96], [-2.72, 0.469, 12.968], [-10.368, 0.464, 12.909], [-6.53, -8.249, 12.969], [-6.568, 2.172, 12.96], [-6.521, -3.04, 12.925], [-8.46, -3.865, 13.018], [-8.486, -9.064, 12.988], [-8.473, 1.33, 13.016], [-12.305, -3.917, 12.997], [-4.68, 1.267, 12.984], [-4.626, -3.917, 12.994], [-11.63, -1.42, 15.8], [-11.841, -6.553, 15.509], [-4.312, -1.276, 15.736], [-8.028, -1.28, 15.781], [-7.945, -6.72, 16.121], [-8.014, 4.275, 15.923], [-7.626, -0.471, 13.807], [-7.605, -5.64, 13.801], [-7.741, 4.709, 13.804], [-11.447, -2.107, 13.769], [-11.557, -7.319, 13.677], [-3.837, -2.096, 13.779], [-12.683, -4.69, 14.907], [-5.078, 0.541, 14.925], [-4.867, -4.687, 14.954], [-8.872, -3.113, 14.942], [-8.68, -8.311, 14.937], [-8.954, 2.246, 14.865], [-5.95, -7.196, 15.371], [-6.142, 3.24, 15.418], [-6.15, -2.199, 15.38], [-9.882, -0.394, 15.339], [-9.909, -5.865, 15.345], [-2.429, -0.417, 15.404], [-13.002, 1.738, 17.563], [-10.6, 0.991, 17.463], [-8.134, 0.146, 17.364], [-13.325, 4.516, 17.506], [-14.927, 0.338, 16.363], [-12.664, -0.858, 17.55], [-10.302, -1.918, 17.455], [-15.463, 2.666, 17.517], [-17.083, -2.167, 17.516], [-14.662, -3.054, 17.457], [-12.202, -3.713, 17.468], [-17.392, 0.744, 17.469], [-19.046, -3.976, 17.489], [-16.588, -4.746, 17.472], [-14.22, -5.607, 17.521], [-11.752, -6.42, 17.501], [-18.69, -6.84, 17.57], [-16.189, -7.519, 17.427], [-13.828, -8.571, 17.468], [-14.502, 1.343, 19.67], [-12.047, 0.577, 19.711], [-9.627, -0.271, 19.609], [-14.879, 4.149, 19.656], [-16.475, -0.539, 19.666], [-14.12, -1.37, 19.685], [-11.663, -2.176, 19.665], [-9.231, -3.003, 19.702], [-18.533, -2.46, 19.656], [-16.088, -3.251, 19.698], [-13.655, -4.089, 19.634], [-11.221, -4.893, 19.645], [-20.519, -4.345, 19.69], [-18.116, -5.208, 19.638], [-15.688, -6.002, 19.69], [-13.286, -6.842, 19.662], [-12.461, 3.281, 19.697], [-10.011, 2.438, 19.68], [-15.281, -8.748, 19.652], [-12.989, 1.772, 21.815], [-10.564, 0.952, 21.815], [-8.139, 0.132, 21.815], [-13.393, 4.506, 21.815], [-15.01, -0.142, 21.815], [-12.585, -0.962, 21.815], [-10.16, -1.782, 21.815], [-15.414, 2.592, 21.815], [-17.03, -2.056, 21.815], [-14.606, -2.876, 21.815], [-12.181, -3.696, 21.815], [-17.434, 0.678, 21.815], [-19.051, -3.97, 21.815], [-16.626, -4.79, 21.815], [-14.201, -5.61, 21.815], [-11.776, -6.431, 21.815], [-18.647, -6.704, 21.815], [-16.222, -7.524, 21.815], [-13.797, -8.345, 21.815], [-14.471, 1.408, 23.97], [-12.046, 0.587, 23.97], [-9.621, -0.233, 23.97], [-14.875, 4.142, 23.97], [-16.492, -0.506, 23.97], [-14.067, -1.327, 23.97], [-11.642, -2.147, 23.97], [-9.217, -2.967, 23.97], [-18.512, -2.42, 23.97], [-16.087, -3.241, 23.97], [-13.662, -4.061, 23.97], [-11.238, -4.881, 23.97], [-20.533, -4.334, 23.97], [-18.108, -5.155, 23.97], [-15.683, -5.975, 23.97], [-13.258, -6.795, 23.97], [-12.45, 3.322, 23.97], [-10.025, 2.501, 23.97], [-15.279, -8.709, 23.97]]}, "notes_on_the_results": {"warnings": ["The first layer has been pulled out of shape. For 1 of its 19 Os, the nearest atom of the film's other layers is 3.48 Å away, against 2.63 Å as it was laid. Parting the film just behind that layer wasn't calculated.", "The ceramic's top, from which the height is taken, is at its highest C, and 0.37 Å above the bare face's. Of the atoms in its outer 1 Å, 2 of 6 C have risen by 0.18 to 0.37 Å, 6 of 12 W have risen by 0.15 to 0.23 Å, 1 of 6 C has sunk by 0.24 Å and 4 of 12 W have sunk by 0.11 to 0.15 Å. The rest have kept their heights within 0.1 Å."]}, "run_times": ["search of a film's placings with PET-MAD (184 atoms): 254 s on 16 vCPUs (AMD EPYC).", "r²SCAN+rVV10 relaxation of a slab, 5 runs (76 to 184 atoms): 80 to 1,903 s each on 16 vCPUs (AMD EPYC, Intel Xeon)."]}